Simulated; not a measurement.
{"formula": "Ba5SnTe6", "space_group": "C2/m", "property": "doping limits", "method": {"name": "r²SCAN+rVV10 supercells of the charged native defects, at one k-point, corrected for their size, and set against HSE06's band edges", "program": "VASP 6.6.1, with our DFT code for the band edges and the permittivity, and pydefect 0.10.1 for the correction", "known_error": "Where two crystals' limits differed by 0.75 eV or more, the one with the lower value had reached the higher measured carrier density in 26 of 26 p-type pairs, mostly against three oxides, and 36 of 47 n-type ones, and in wide gaps the limits can be too hopeful by 0.7 eV or more."}, "notes": ["The limits are from vacancies of Ba, Sn and Te; interstitial Ba, Sn and Te; the antisites Te on Ba, Te on Sn, Ba on Te, Sn on Ba and Sn on Te. Net charges are in brackets, with any spin. With its electrons paired, each is taken at its usual charges, or, if it has none, at growing charges of both signs, up to one that is too great for it, and beyond 4 only as far as its ions' full charges lead. Unpaired electrons are tried where one of those states has a level for them. A listed state needn't be the defect's stable one anywhere in the gap, and at a high charge may include carriers that the host traps beside it. The supercell has 48 atoms, and its images lie 12.9 Å apart. There, at one mean-value k-point, away from Γ, VASP relaxed 83 defect structures with PBEsol, and then, with r²SCAN+rVV10, each defect's best at each charge that it held. A relaxation stops, often at its first step in the second functional, once it is predicted to gain under 4 meV more in the first or 8 meV in the second, and that gain is counted. One that runs out of steps may have up to 50 meV left. The size correction (after Kumagai and Oba) uses a static permittivity of 24 to 33 by axis.", "A limit is the Fermi level at which the first of these native defects costs nothing, and says nothing of whether a dopant dissolves or is shallow.", "The remaining notes are on the crystal's structure and ground state.", "The gap in r²SCAN+rVV10 is typically 20 to 30% too narrow, by our tests.", "With spin–orbit coupling a gap in r²SCAN+rVV10 is usually too narrow, so it needn't be nearer the real one than the gap without."], "values": {"host_band_gap_eV": 2.3, "p_type_limit_above_valence_band_eV": 0.33, "n_type_limit_below_conduction_band_eV": 0.69, "growth_for_these_limits": "the best for each doping"}, "structure": {"cell": {"a": 8.472, "b": 14.67, "c": 8.472, "beta": 109.51}, "sites": [["Ba", "2a", 0, 0, 0], ["Ba", "4g", 0, 0.3315, 0], ["Ba", "4h", 0, 0.1661, 0.5], ["Sn", "2d", 0, 0.5, 0.5], ["Te", "4i", 0.2618, 0, 0.7429], ["Te", "8j", 0.2403, 0.34, 0.7414]], "relaxed_in": "r²SCAN+rVV10", "starting_structure": "a calculated one from the Alexandria database"}, "ground_state": {"method": "r²SCAN+rVV10", "program": "our DFT code", "energy_above_hull_meV_per_atom": 37, "magnetic_order": "none"}, "notes_on_the_results": {"notes": ["Aligned by the mean electrostatic potential, HSE06's valence-band top lies 0.21 eV below r²SCAN+rVV10's, and its conduction-band bottom 0.16 eV above r²SCAN+rVV10's, whose gap is 1.93 eV with the supercell's settings. These values leave out spin–orbit coupling, which narrows the ground state's gap by 0.13 eV. The chemical potentials are bounded by the crystal's competing phases, calculated in our DFT code with r²SCAN+rVV10 at 0 K. Any lower form of its own formula is ignored. These energies put the crystal 37 meV per atom above its competing phases of other formulas, so it is taken as level with them, which narrows the chemical potentials' range or fixes them.", "p-type limit: 0.33 eV, counted from the valence-band top into the gap. With the Fermi level there, interstitial Sn (3+, spin 1/2) costs nothing. This is with chemical potentials, counted from the elements at 0 K, of −4.01 eV for Ba, −0.35 eV for Sn and −0.22 eV for Te, in equilibrium with solid BaTe from the Materials Project, solid SnTe from the Materials Project and solid Ba₂SnTe₅.", "In that growth, with the Fermi level at the valence-band top, the formation energies, in the order in which the donors would pin it, are −1.00 eV for interstitial Sn (3+, spin 1/2), −1.22 eV for interstitial Sn (4+), −0.51 eV for interstitial Sn (2+), −0.48 eV for Te on Ba (2+), −0.45 eV for Te on Ba (3+, spin 1/2), −0.22 eV for Sn on Ba (2+), −0.37 eV for Te on Ba (4+), −0.11 eV for Te on Sn (2+), 0.42 eV for the Te vacancy (2+), 1.75 eV for Ba on Te (5+, spin 1/2), 1.72 eV for Ba on Te (4+), 0.59 eV for Te on Ba (+, spin 1/2), 0.67 eV for interstitial Sn (+, spin 1/2), 1.38 eV for interstitial Ba (2+), 0.79 eV for Te on Sn (+, spin 1/2), 2.74 eV for Ba on Te (3+, spin 1/2), 2.01 eV for interstitial Ba (+, spin 1/2), 4.14 eV for Ba on Te (2+) and 5.40 eV for Ba on Te (+, spin 1/2). Where a defect costs more at a greater charge, by these energies it never takes that charge with the Fermi level in the gap. Interstitial Sn (3+, spin 1/2) has 1 Sn at 2.85 Å, 3 Te at 2.88 Å and 3 Ba at 3.76 Å, and one Sn atom has moved 1.0 Å away from it.", "n-type limit: 0.69 eV, counted from the conduction-band bottom into the gap. With the Fermi level there, the Ba vacancy (2−) costs nothing. This is with chemical potentials, counted from the elements at 0 K, of −3.66 eV for Ba, 0.00 eV for Sn and −0.57 eV for Te, in equilibrium with elemental Sn, solid BaTe from the Materials Project and solid SnTe from the Materials Project.", "In that growth, with the Fermi level at the conduction-band bottom, the formation energies, in the order in which the acceptors would pin it, are −1.38 eV for the Ba vacancy (2−), −1.14 eV for the Sn vacancy (2−), −0.86 eV for Te on Ba (2−), −0.63 eV for Te on Ba (3−, spin 1/2), −0.79 eV for Te on Ba (4−), 1.12 eV for interstitial Te (3−, spin 1/2), 0.85 eV for interstitial Te (2−), 0.66 eV for Te on Ba (−, spin 1/2), 1.39 eV for Sn on Te (2−), 1.45 eV for interstitial Te (−, spin 1/2), 2.04 eV for Sn on Te (−, spin 1/2), 7.35 eV for Ba on Te (2−) and 6.57 eV for Ba on Te (−, spin 1/2). Where a defect costs more at a greater charge, by these energies it never takes that charge with the Fermi level in the gap. For a lower form of Ba on Te (2−) there is only a rough estimate from PBEsol, by which it would pin the Fermi level later. Around the Ba vacancy (2−), its 6 nearest Te (at first 3.45 to 3.59 Å away) move by up to 0.2 Å outwards.", "Sn on Ba (+) is left out, since it doesn't hold that charge here, and takes electrons from the valence band or from distant atoms. The Te vacancy (2−), the Te vacancy (−), Ba on Te (4−) and Ba on Te (3−) are left out, since each doesn't hold that charge here, and gives electrons to the conduction band or to distant atoms. Whether a defect holds a charge was tested only in PBEsol or r²SCAN, so a state that is left out might be held with the Fermi level between r²SCAN's band edge and HSE06's. A hole or an electron in a wide orbital that is made of a band's own states is taken to move with that band's edge from r²SCAN to HSE06. The formation energies above include that change, which is 0.41 eV for Te on Ba (4+), 0.21 eV for Te on Ba (3+, spin 1/2), 0.21 eV for Ba on Te (5+, spin 1/2), 0.41 eV for Sn on Ba (2+) and 0.64 eV for Ba on Te (2−)."]}, "run_times": {"this_property": ["Our DFT code, r²SCAN single point, 2 runs (12 atoms): 12 s (3×3×3 k-mesh) and 26 s (84 k-points) on 4 vCPUs (AMD EPYC).", "Our DFT code, r²SCAN single point with band energies, 2 runs (12 atoms, 3×3×3 k-mesh): 12 s (bands at 37 k-points) and 16 s (bands at 52 k-points) on 16 vCPUs (AMD EPYC).", "Our DFT code, r²SCAN single point with band energies (12 atoms, 3×3×3 k-mesh, bands at 10 k-points): 16 s on 4 vCPUs (AMD EPYC).", "Our DFT code, HSE06 single point with band energies, 2 runs (12 atoms, 3×3×3 k-mesh): 2.9 min (bands at 1 k-point) and 3.9 min (bands at 4 k-points) on 16 vCPUs (AMD EPYC).", "Our DFT code, r²SCAN single point with band energies (12 atoms, 36 k-points, bands at 4 k-points): 23 s on 4 vCPUs (AMD EPYC).", "Our DFT code, r²SCAN DFPT Γ-point phonons, permittivity and Born charges with their ground state (12 atoms, 32 k-points, further k-points of its own for the field's response): 67 s on 16 vCPUs (AMD EPYC).", "Our DFT code, r²SCAN DFPT Γ-point phonons with their ground state (12 atoms, 5×5×5 k-mesh): 1.8 min on 16 vCPUs (AMD EPYC).", "pydefect, finite-size charge corrections, 115 runs: 2 to 3 s each on 4 vCPUs, summing to 3.9 min.", "Its runs, timed or not, include those on the perfect crystal, and any on an element, but not those behind its hull of competing phases."]}}